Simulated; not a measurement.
{"formula": "SrCF", "space_group": "C2/m", "property": "doping limits", "method": {"name": "r²SCAN supercells of the charged native defects, at one k-point, corrected for their size, and set against HSE06's band edges", "program": "VASP 6.6.1, with our DFT code for the band edges and the permittivity, and pydefect 0.10.1 for the correction", "known_error": "Where two crystals' limits differed by 0.75 eV or more, the one with the lower value had reached the higher measured carrier density in 26 of 26 p-type pairs, mostly against three oxides, and 36 of 47 n-type ones, and in wide gaps the limits can be too hopeful by 0.7 eV or more."}, "notes": ["The limits are from vacancies of Sr, C and F; the vacancy of a whole C₂ group; interstitial Sr, C and F; the antisites Sr on C, Sr on F, C on Sr, C on F, F on Sr and F on C. Net charges are in brackets, with any spin. The elements' usual charges are no guide here, so each is taken with its electrons paired at growing charges of both signs, up to one that is too great for it, and beyond 4 only as far as its ions' full charges lead. One that involves only Sr keeps its usual charge, though. Unpaired electrons are tried where one of those states has a level for them. A listed state needn't be the defect's stable one anywhere in the gap, and at a high charge may include carriers that the host traps beside it. A defect that rebuilds its bonds in a way that wasn't calculated may cost less, which would make a limit too hopeful. No group was calculated as an interstitial. The supercell has 48 atoms, and its images lie 9.7 Å apart. There, at one mean-value k-point, away from Γ, VASP relaxed 146 defect structures with PBEsol, and then, with r²SCAN, each defect's best at each charge that it held. A relaxation stops, often at its first step in the second functional, once it is predicted to gain under 4 meV more in the first or 8 meV in the second, and that gain is counted. One that runs out of steps may have up to 50 meV left. The size correction (after Kumagai and Oba) uses a static permittivity of 7.3 to 7.4 by axis.", "A limit is the Fermi level at which the first of these native defects costs nothing, and says nothing of whether a dopant dissolves or is shallow. The growth may be as rich in F as the element is at 0 K, and isn't limited by the hot gas.", "The remaining notes are on the crystal's structure and ground state.", "The gap in r²SCAN is typically 20 to 30% too narrow, by our tests."], "structure": {"cell": {"a": 7.198, "b": 4.097, "c": 7.235, "beta": 95.52}, "sites": [["Sr", "4i", 0.1469, 0, 0.2676], ["C", "4i", 0.453, 0, 0.0682], ["F", "4i", 0.1775, 0, 0.613]], "relaxed_in": "r²SCAN", "starting_structure": "a calculated one from the Alexandria database"}, "values": {"host_band_gap_eV": 5.02, "p_type_limit_above_valence_band_eV": 3.35, "n_type_limit_below_conduction_band_eV": -0.03, "growth_for_these_limits": "the only one that competing phases leave"}, "ground_state": {"method": "r²SCAN", "program": "our DFT code", "energy_above_hull_meV_per_atom": 16, "magnetic_order": "none"}, "notes_on_the_results": {"notes": ["Aligned by the mean electrostatic potential, HSE06's valence-band top lies 0.70 eV below r²SCAN's, and its conduction-band bottom 0.34 eV above r²SCAN's, whose gap is 3.97 eV with the supercell's settings. The chemical potentials are bounded by the crystal's competing phases, calculated in our DFT code with r²SCAN at 0 K. Any lower form of its own formula is ignored. These energies put the crystal 16 meV per atom above its competing phases of other formulas, which is within the functional's error, so it is taken as level with them, which narrows the chemical potentials' range or fixes them.", "p-type limit: 3.35 eV, counted from the valence-band top into the gap. With the Fermi level there, the F vacancy (+) costs nothing. This is with chemical potentials, counted from the elements at 0 K, of −0.39 eV for Sr, −0.03 eV for C and −6.17 eV for F, in equilibrium with solid Sr₂C₃ from our own calculations, solid SrC₆ from the Materials Project and solid SrF₂ from the Materials Project. The limit depends on how stable solid Sr₂C₃ really is, for which only a predicted structure was used.", "In that growth, with the Fermi level at the valence-band top, the formation energies, in the order in which the donors would pin it, are −3.35 eV for the F vacancy (+), −3.15 eV for the C₂ vacancy (+, spin 1/2), −5.92 eV for the C₂ vacancy (2+), −5.09 eV for the C vacancy (2+), −4.85 eV for interstitial Sr (2+), −6.99 eV for Sr on F (3+), −6.47 eV for the C vacancy (3+, spin 1/2), −1.99 eV for C on F (+), −3.87 eV for C on F (2+, spin 1/2), −5.56 eV for C on F (3+), −3.07 eV for interstitial C (2+), −4.46 eV for interstitial C (3+, spin 1/2), −4.90 eV for C on F (4+, spin 1/2), −0.84 eV for F on C (2+, spin 1/2), 0.84 eV for interstitial C (+, spin 1/2), 0.85 eV for Sr on F (+, spin 1), 5.17 eV for interstitial C (4+), 2.38 eV for F on C (+, spin 1) and 3.02 eV for interstitial F (+). Where a defect costs more at a greater charge, by these energies it never takes that charge with the Fermi level in the gap. For the C vacancy (4+), the C vacancy (5+), a lower form of interstitial C (4+), interstitial F (3+), Sr on C (2+), Sr on C (4+), a lower form of Sr on F (+, spin 1), Sr on F (2+), C on Sr (2+), C on Sr (4+) and F on C (3+) there is only a rough estimate from PBEsol, by which each would pin the Fermi level later. Around the F vacancy (+), its 4 nearest Sr (at first 2.49 to 2.57 Å away) move about 0.2 Å outwards, and its 3 nearest F (at first 2.89 Å away) move about 0.25 Å inwards.", "n-type limit: −0.03 eV, counted from the conduction-band bottom into the gap, and so inside the band. Only with the Fermi level there would interstitial F (−) cost nothing. In a gap this wide, the error in that edge leaves it open whether n-type doping is hindered. This is in the same growth. The limit depends on how stable solid Sr₂C₃ really is, for which only a predicted structure was used.", "In that growth, with the Fermi level at the conduction-band bottom, the formation energies, in the order in which the acceptors would pin it, are 0.03 eV for interstitial F (−), 1.54 eV for interstitial C (2−), 1.69 eV for the Sr vacancy (2−), 2.69 eV for F on Sr (3−), 2.72 eV for F on C (3−), 1.87 eV for the C vacancy (2−), 1.12 eV for the F vacancy (−), 3.53 eV for C on F (3−), 2.37 eV for F on C (2−, spin 1/2), 3.90 eV for C on Sr (3−, spin 1/2), 2.85 eV for C on F (2−, spin 1/2), 4.79 eV for interstitial C (3−, spin 1/2), 6.48 eV for interstitial C (4−), 6.54 eV for Sr on F (4−, spin 1/2), 6.99 eV for C on Sr (4−), 5.46 eV for Sr on F (3−), 2.06 eV for the C vacancy (−, spin 1/2), 2.11 eV for interstitial C (−, spin 1/2), 4.57 eV for C on Sr (2−, spin 1), 4.97 eV for Sr on F (2−, spin 1/2), 3.03 eV for C on F (−), 6.06 eV for Sr on C (2−), 4.15 eV for F on C (−), 4.34 eV for Sr on F (−), 5.07 eV for the Sr vacancy (−, spin 1/2), 5.56 eV for Sr on C (−, spin 1/2) and 7.26 eV for F on Sr (−). Where a defect costs more at a greater charge, by these energies it never takes that charge with the Fermi level in the gap. For C on Sr (6−), C on Sr (−), a lower form of F on Sr (3−) and F on Sr (2−) there is only a rough estimate from PBEsol, by which each would pin the Fermi level later. Interstitial F (−) has 6 F at 2.67 to 2.70 Å, 6 Sr at 2.75 to 2.80 Å and 2 C at 3.21 Å.", "HSE06 often falls short in a gap this wide. DD-RSH-CAM, a hybrid whose exact exchange follows the crystal's screening in r²SCAN, puts the band edges 7.1 eV apart, by our DFT code and without spin–orbit coupling. With its edges in place of HSE06's, the same defects would give a p-type limit of 4.67 eV and an n-type limit of 0.70 eV. In our tests on four oxides and nitrides, published n-type limits lay within about 0.2 eV of DD-RSH-CAM's, and three p-type ones between the two hybrids'.", "The F vacancy (3+), the F vacancy (2+), the C₂ vacancy (4+), the C₂ vacancy (3+), Sr on C (6+) and F on Sr (+) are left out, since each doesn't hold that charge here, and takes electrons from the valence band or from distant atoms. The C vacancy (4−), the C vacancy (3−), the F vacancy (3−), the F vacancy (2−), the C₂ vacancy (2−), the C₂ vacancy (−), interstitial F (3−), interstitial F (2−), Sr on C (4−) and Sr on C (3−) are left out, since each doesn't hold that charge here, and gives electrons to the conduction band or to distant atoms. Whether a defect holds a charge was tested only in PBEsol or r²SCAN, so a state that is left out might be held with the Fermi level between r²SCAN's band edge and HSE06's. The n-type limit lies beyond r²SCAN's own band edge, so such a state could pin the Fermi level sooner. A hole or an electron in a wide orbital that is made of a band's own states is taken to move with that band's edge from r²SCAN to HSE06. The formation energies above include that change, which is 1.41 eV for interstitial C (4+), 0.68 eV for the F vacancy (−), 0.68 eV for Sr on C (2−), 0.34 eV for Sr on C (−, spin 1/2), 0.68 eV for Sr on F (3−), 0.68 eV for Sr on F (2−, spin 1/2), 0.68 eV for Sr on F (4−, spin 1/2) and 0.68 eV for C on Sr (4−)."]}, "run_times": {"this_property": ["Our DFT code, r²SCAN single point (6 atoms, 96 k-points): 5 s on 4 vCPUs (AMD EPYC).", "Our DFT code, HSE06 single point with band energies (6 atoms, 50 k-points, bands at 2 k-points): 14 s on 16 vCPUs (AMD EPYC).", "Our DFT code, r²SCAN single point with band energies (6 atoms, 192 k-points, bands at 4 k-points): 7 s on 4 vCPUs (AMD EPYC).", "Our DFT code, r²SCAN DFPT Γ-point phonons, permittivity and Born charges with their ground state (6 atoms, 96 k-points, further k-points of its own for the field's response): 11 s on 16 vCPUs (AMD EPYC).", "pydefect, finite-size charge corrections, 199 runs: 2 to 4 s each on 4 vCPUs, summing to 7.2 min.", "Our DFT code, r²SCAN DFPT permittivity and Born charges with their ground state (6 atoms, 96 k-points, further k-points of its own for the field's response): 9 s on 16 vCPUs (AMD EPYC).", "Our DFT code, RPA@r²SCAN dielectric matrix at one q-point with its ground state (6 atoms, 4 k-points, 953 empty bands, 150 eV screening cutoff): 15 s on 16 vCPUs (Intel Xeon).", "Our DFT code, DD-RSH-CAM single point (6 atoms, 50 k-points): 23 s on 16 vCPUs (Intel Xeon).", "Our DFT code, DD-RSH-CAM's screened stand-in single point with band energies (6 atoms, 50 k-points, bands at 2 k-points): 29 s on 16 vCPUs (Intel Xeon).", "Its runs, timed or not, include those on the perfect crystal, and any on an element, but not those behind its hull of competing phases."]}}